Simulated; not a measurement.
{"formula": "Na2CaP4O12", "space_group": "P4/nbm", "property": "electric field gradients and quadrupole couplings", "method": {"name": "r²SCAN", "program": "dft", "known_error": "In our tests on 74 crystals, 83 quadrupole couplings of various elements lay typically 10% from the measured ones, and within 25% four times in five, though small ones can be far off."}, "notes": ["The gradients are for atoms at rest. Vzz is the tensor's principal value of largest size. A coupling is the size of eQVzz/h, for the isotope's tabulated quadrupole moment Q (Stone, IAEA, INDC(NDS)-0833, 2021). A site's number counts its element's sites in the structure's order.", "The remaining notes are on the crystal's structure and ground state.", "The gap in r²SCAN is typically 20 to 30% too narrow, by our tests."], "structure": {"origin_choice": 2, "cell": {"a": 9.645, "c": 4.95}, "sites": [["Na", "4e", 0, 0, 0], ["Ca", "2a", 0.25, 0.25, 0], ["P", "8l", 0.5319, 0.25, 0.5], ["O", "8m", 0.1369, 0.8631, 0.3712], ["O", "16n", 0.0436, 0.1889, 0.2672]], "relaxed_in": "r²SCAN", "starting_structure": "a measured one from the Crystallography Open Database"}, "values": {"sites": {"Na": {"Vzz_1e21_V_per_m2": 1.81, "asymmetry": 0.55, "Vzz_axis": "at 90° to its shortest bond (to O)", "isotope": "23Na", "quadrupole_coupling_size_MHz": 4.56, "highest_NQR_line_MHz": 2.39}, "Ca": {"Vzz_1e21_V_per_m2": 0.52, "asymmetry": 0.0, "isotope": "43Ca", "quadrupole_coupling_size_MHz": 0.515, "highest_NQR_line_MHz": 0.11}, "P": {"Vzz_1e21_V_per_m2": -8.22, "asymmetry": 0.6}, "O1": {"Vzz_1e21_V_per_m2": 13.2, "asymmetry": 0.39, "isotope": "17O", "quadrupole_coupling_size_MHz": 8.15, "highest_NQR_line_MHz": 2.38}, "O2": {"Vzz_1e21_V_per_m2": 8.65, "asymmetry": 0.13, "isotope": "17O", "quadrupole_coupling_size_MHz": 5.36, "highest_NQR_line_MHz": 1.6}}}, "ground_state": {"method": "r²SCAN", "program": "dft", "energy_above_hull_meV_per_atom": 0, "magnetic_order": "none"}, "run_times": {"this_property": ["r²SCAN single point with electric field gradients (38 atoms, 80 k-points): 11 s on 16 vCPUs (AMD EPYC)."]}}